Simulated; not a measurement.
{"formula": "K3Sr2UO6", "space_group": "C2/m", "property": "band gap", "method": {"name": "HSE06, without phonons or spin–orbit coupling", "program": "dft", "known_error": "We have no test on such magnets, and in our tests on four magnetic dioxides of actinides HSE06 missed the measured gap by 0.3 eV on average."}, "notes": ["HSE06's band edges were sought on its k-mesh, at points where the ground state's bands lie at or near their edges, and where its own levels pointed to a narrower gap. So a place that symmetry doesn't fix is usually taken from those bands, and is only rough.", "Spin–orbit coupling, which is left out, splits a partly filled f shell, and may change this gap markedly.", "Coordinates of k are in the reciprocal axes of the conventional cell.", "The remaining notes are on the crystal's structure and ground state.", "The ground state's moments on uranium are the spins alone, without the orbital moments that spin–orbit coupling brings. The real moments on uranium, and their order, may be quite different, or they may vanish.", "r²SCAN+U can choose the wrong magnetic order, or give one to a crystal that really has none."], "caution": "The crystal's structure or ground state is in some doubt; see the notes after the results.", "structure": {"cell": {"a": 6.284, "b": 10.876, "c": 6.536, "beta": 108.84}, "sites": [["K", "2a", 0, 0, 0], ["K", "4g", 0, 0.3328, 0], ["Sr", "4h", 0, 0.1667, 0.5], ["U", "2d", 0, 0.5, 0.5], ["O", "4i", 0.2735, 0, 0.6921], ["O", "8j", 0.2107, 0.3541, 0.6942]], "relaxed_in": "r²SCAN+U (U = 1 eV on uranium)", "starting_structure": "a calculated one from the Alexandria database"}, "values": {"band_gap_eV": 3.96, "gap_type": "direct", "valence_top_at": "near k = (0.13, 0.58, −0.12)", "conduction_bottom_at": "near k = (0.13, 0.58, −0.12)", "least_direct_gap_eV": 3.96, "band_gap_with_spin_orbit_eV": null, "sizes_of_the_largest_moments_within_atomic_spheres_μB": {"U": 0.89}}, "ground_state": {"method": "r²SCAN+U", "program": "dft", "energy_above_hull_meV_per_atom": 0, "band_gap_eV": 2.71, "band_gap_with_spin_orbit_eV": 2.46, "magnetic_order": "ferromagnetic", "kind_of_order_is_decided_in_this_method": false}, "notes_on_the_results": {"notes": ["Both edges belong to the majority spin.", "The valence bands are as high at Γ, to within 0.01 eV.", "HSE06 with spin–orbit coupling isn't set up here for magnets. The change that the coupling makes in r²SCAN+U would leave a gap of 3.71 eV, but what it does to this partly filled shell there needn't hold in HSE06.", "The remaining notes are on the crystal's structure and ground state.", "The magnetic order is undecided, since the lowest states are too close to rank with confidence.", "The gap depends on the order: in r²SCAN+U and on the same k-points, another state, with opposed spins and no net moment, has a gap that is 0.09 eV wider."]}, "run_times": {"this_property": ["HSE06 single point with band energies, 2 runs (12 atoms, 36 k-points, bands at 5 k-points, spin-polarised): 1.7 min each on 16 vCPUs (AMD EPYC).", "PBEsol+U single point, 2 runs (12 atoms, 18 k-points, spin-polarised): 11 to 13 s each on 4 vCPUs (Intel Xeon).", "PBEsol+U search for the lowest filling of the orbitals (12 atoms, 18 k-points, spin-polarised, light settings): 75 s on 4 vCPUs (Intel Xeon).", "Together these used 60 vCPU-minutes."]}}